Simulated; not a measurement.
{"formula": "Au2AgIn", "space_group": "I-4m2", "property": "Mössbauer parameters", "of": {"nucleus": "197Au"}, "method": {"name": "r²SCAN", "program": "dft", "known_error": "Those of linear gold(I) were 11 to 38% too small, and those of square-planar gold(III) up to 1.9 mm/s off, most of all where the measured one is near zero."}, "notes": ["Spin–orbit coupling is left out, which can move the gradients at and beside Au and In. In our tests it moved some heavy elements' by next to nothing, and Bi's in Bi₂Se₃ by over half."], "values": {"sites": {"Au1": {"isomer_shift_mm_per_s": null, "quadrupole_splitting_mm_per_s": -0.05, "Vzz_1e21_V_per_m2": -0.47, "asymmetry": 0, "Vzz_axis": "along c"}, "Au2": {"isomer_shift_mm_per_s": null, "quadrupole_splitting_mm_per_s": -1.1, "Vzz_1e21_V_per_m2": -10.3, "asymmetry": 0, "Vzz_axis": "along c"}}}, "structure": {"cell": {"a": 4.122, "c": 8.641}, "sites": [["Au", "2a", 0, 0, 0], ["Au", "2c", 0, 0.5, 0.25], ["Ag", "2b", 0, 0, 0.5], ["In", "2d", 0, 0.5, 0.75]], "relaxed_in": "r²SCAN", "starting_structure": "a calculated one from the Alexandria database"}, "ground_state": {"method": "r²SCAN", "program": "dft", "energy_above_hull_meV_per_atom": 30, "magnetic_order": "none"}, "notes_on_the_results": {"notes": ["The parameters are for atoms at rest. Velocities are for the γ ray of 77.3 keV. The splitting has the sign of eQVzz, for the ground level's tabulated quadrupole moment Q of +547 mb (Stone, IAEA, INDC(NDS)-0833, 2021). A site's number counts its element's sites in the structure's order.", "At Au1 the isomer shift comes out as +0.92 mm/s.", "At Au2 the isomer shift comes out as +1.08 mm/s.", "By Löwdin's projections in the DFT code, Au1's d orbitals hold 9.73 electrons, and dxy + dx²−y² − (dxz + dyz)/2 − dz² is +0.03, with z along the axis of Vzz; Au2's d orbitals hold 9.72 electrons, and dxy + dx²−y² − (dxz + dyz)/2 − dz² is −0.05, with z along the axis of Vzz. These counts move charge from anions to cations, so they compare only between sites with like neighbours, and to about 0.03 electron. A positive imbalance makes Vzz more positive, but uneven p orbitals, which aren't counted, often outweigh it.", "The isomer shift is against a source in Pt, from the density at the nucleus by a straight line that is fitted to the measured shifts of 12 sites. It misses those by nearly a fifth of their range, so the shift isn't given as a value.", "The remaining notes are on the crystal's structure and ground state.", "Another structure of this formula, one from Alexandria in space group Pmmn, lies 6 meV per atom below the crystal."]}, "run_times": {"this_property": ["r²SCAN single point with electric field gradients (4 atoms, 16,000 k-points): 98 s on 4 vCPUs (Intel Xeon).", "r²SCAN single point with electric field gradients on a coarser k-mesh as a check (4 atoms, 5,488 k-points): 57 s on 4 vCPUs (Intel Xeon).", "r²SCAN single point (4 atoms, 3,200 k-points): 38 s on 4 vCPUs (AMD EPYC).", "Together these used 13 vCPU-minutes."]}}